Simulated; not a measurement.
{"formula": "HoAsO4", "space_group": "I4_1/amd", "property": "point defect", "of": {"defect": "N on O's site"}, "method": {"name": "HSE06 supercell at one k-point, with the atoms held where r²SCAN left them after a search in PBEsol, and corrected for its size", "program": "VASP 6.6.1, with our DFT code for the band gap and the permittivities, and pydefect 0.10.1 for the correction"}, "notes": ["Charges from +3 to −1 were calculated, in a supercell of 72 atoms whose images lie 9.9 Å apart. There, at one mean-value k-point, away from Γ, VASP relaxed 20 defect structures with PBEsol, and then, with r²SCAN, the best at each charge that the defect held. A relaxation stops, often at its first step in the second functional, once it is predicted to gain under 4 meV more in the first or 8 meV in the second, and that gain is counted. One that runs out of steps may have up to 50 meV left. The size correction (after Kumagai and Oba) uses a static permittivity of 8.8 to 10.1 by axis.", "Each charge's spin was chosen at a k-point that splits degenerate levels, and in PBEsol unless another came close there, so a higher one may be the true one. Only the nearest neighbours are listed, so longer bonds may be left out.", "The remaining notes are on the crystal's structure and ground state.", "Ho is calculated as trivalent, with its 4f electrons held in the core, so their moment and levels are left out. Its PAW file is pslibrary's, regenerated with an added f projector that was set by agreement with VASP.", "The gap in r²SCAN is usually too narrow, but the 4f levels that are left out, above all Pr's and Tb's, can really lie inside a wide gap, and make the real one narrower still."], "caution": "Some of these results are doubtful; see the notes after them.", "values": {"host_band_gap_eV": 6.07, "stable_charges": [3, 2, 1, 0, -1], "transition_levels": [{"charges": "+3/+2", "above_valence_band_eV": 0.29, "below_conduction_band_eV": 5.78}, {"charges": "+2/+1", "above_valence_band_eV": 1.12, "below_conduction_band_eV": 4.95}, {"charges": "+1/0", "above_valence_band_eV": 1.48, "below_conduction_band_eV": 4.59}, {"charges": "0/-1", "above_valence_band_eV": 2.93, "below_conduction_band_eV": 3.14}]}, "structure": {"origin_choice": 2, "cell": {"a": 7.027, "c": 6.264}, "sites": [["Ho", "4a", 0, 0.75, 0.125], ["As", "4b", 0, 0.25, 0.375], ["O", "16h", 0, 0.068, 0.1995]], "relaxed_in": "r²SCAN", "starting_structure": "a calculated one from the Materials Project"}, "ground_state": {"method": "r²SCAN", "program": "our DFT code", "energy_above_hull_meV_per_atom": 0, "magnetic_order_without_4f_moments": "none"}, "notes_on_the_results": {"notes": ["VASP then ran HSE06 on five of the defect's structures and on the perfect cell, with the atoms held. Those are the states that were stable in r²SCAN or might become so, and the hybrid hasn't tested any other charge. The valence-band top is the perfect cell's highest level, moved by r²SCAN's step from its k-point to the true top, and the gap of 6.1 eV is HSE06's by our DFT code. The 4f electrons of Ho are held in the core, so any band edge, level or trapping that they would bring is left out.", "As the Fermi level rises through the gap, the defect's charge goes from +3 to +2, then +1, then 0, then −1. (+3/+2) lies 0.29 eV above the valence-band top and 5.78 eV below the conduction-band bottom. (+2/+1) lies 1.12 eV above the valence-band top and 4.95 eV below the conduction-band bottom. (+1/0) lies 1.48 eV above the valence-band top and 4.59 eV below the conduction-band bottom. (0/−1) lies 2.93 eV above the valence-band top and 3.14 eV below the conduction-band bottom.", "Counting from the valence-band top, the study from r²SCAN's energies, in the same gap, has (+3/+2) at 0.56 eV; (+2/+1) at 0.91 eV; (+1/0) at 1.52 eV; (0/−1) at 2.94 eV.", "At a charge of −1, it has 1 As at 1.68 Å and 2 Ho at 2.19 to 2.31 Å, where O had 1 As at 1.69 Å and 2 Ho at 2.28 to 2.40 Å. At a charge of 0, with one unpaired electron and 82% of the atoms' spin on one N, it has 1 As at 1.76 Å and 2 Ho at 2.32 to 2.44 Å, where O had 1 As at 1.69 Å and 2 Ho at 2.28 to 2.40 Å. At a charge of +1, with two unpaired electrons and 79% of the atoms' spin on one N, it has 1 As at 1.84 Å and 1 Ho at 2.42 Å, where O had 1 As at 1.69 Å and 2 Ho at 2.28 to 2.40 Å (of which 1 Ho is now 2.78 Å away), and lies 0.3 Å off the site. At a charge of +2, with one unpaired electron and 78% of the atoms' spin on one N and one O, it has 1 O at 1.17 Å and 1 Ho at 2.39 Å, where O had 1 As at 1.69 Å and 2 Ho at 2.28 to 2.40 Å (of which 1 Ho is now 4.38 Å away and 1 As is now 2.35 Å away), and lies 1.9 Å off the site, and one As atom has moved 1.2 Å off its site. At a charge of +3, it has 1 O at 1.15 Å and 1 Ho at 2.37 Å, where O had 1 As at 1.69 Å and 2 Ho at 2.28 to 2.40 Å (of which 1 Ho is now 4.19 Å away and 1 As is now 2.29 Å away), and lies 1.7 Å off the site, and one As atom has moved 1.2 Å off its site.", "At a charge of +3, HSE06 leaves a force of 2.1 eV/Å, net of any in the perfect cell, on an atom, so that state might gain up to some tenths of an eV by relaxing.", "That near the valence-band top, and at so high a charge, (+3/+2) may not lie in the gap at all, given the error of the correction for the cell's size.", "In r²SCAN another spin lay about as low at a charge of +1. The hybrid wasn't run with that spin, so such a charge may be more stable than it seems here.", "In the study in r²SCAN, the last hole at a charge of +3 is bound hardly more deeply, if at all, than one that traps itself in the perfect crystal, which gains 0.62 eV with its self-interaction avoided. So it may belong or pass to the host, and that charge may not be stable. HSE06 often makes so wide a gap too narrow, by a few tenths of an eV or, in the widest, by over 2 eV, so levels may lie further from one edge or both than is given, and one just inside the true gap may be missed.", "The remaining notes are on the crystal's structure and ground state.", "Only estimates put some other structures of this formula higher, so one may still be lower. They rest partly on a stored DFT result in our DFT code's r²SCAN+rVV10, shifted by a fit to the scale of our DFT code's r²SCAN, and partly on a structure that a learned potential relaxed, and DFT didn't."], "on_the_method": {"known_error": "Only two deep acceptors' levels were checked, which were 0.06 and 0.13 eV deeper than measured."}}, "run_times": {"this_property": ["Our DFT code, r²SCAN single point (12 atoms, 4×4×4 k-mesh): 6 s on 4 vCPUs (AMD EPYC).", "Our DFT code, HSE06 single point with band energies (12 atoms, 32 k-points, bands at 2 k-points): 26 s on 16 vCPUs (AMD EPYC).", "Our DFT code, r²SCAN single point with band energies (12 atoms, 5×5×5 k-mesh, bands at 4 k-points): 6 s on 4 vCPUs (AMD EPYC).", "Our DFT code, r²SCAN DFPT Γ-point phonons, permittivity and Born charges with their ground state (12 atoms, 4×4×4 k-mesh, 4×4×4 k-mesh for the field's response in a reduced basis, 8×8×8 k-mesh for the sum of the electric susceptibility): 3.0 min on 16 vCPUs (AMD EPYC).", "pydefect, finite-size charge corrections, 26 runs: 2 to 3 s each on 4 vCPUs (AMD EPYC), summing to 58 s.", "Its runs, timed or not, include those on the perfect crystal, and the semilocal search for the defect's structures."]}}